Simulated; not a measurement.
{"formula": "Ni3Pt", "space_group": "Pmmm", "property": "orbital make-up of the electronic states", "method": {"name": "r²SCAN, with Löwdin's projections of the states", "program": "our DFT code", "known_error": "In our tests on 61 crystals, our DFT code and VASP agreed within 0.05 eV on a centre and 1 point on a share nine times in ten, but another choice of orbitals often changes a share by 10 to 60% of itself, and typically moves a centre by 0.1 eV, or by 0.3 for an early metal's d and 0.7 for a metal's p."}, "notes": ["Our DFT code projects the states on free atoms' orbitals, made orthogonal by Löwdin's method, and our own script averages over energy, so counts and shares are approximate.", "A shell's centre is the mean energy of the middle 80% of its filled states, over all its element's atoms, and its marks are the means around their 10% and 90% points. Its count includes its share of the bonds, so a formally empty shell has one too.", "Energies are from the Fermi level, and states are counted down to −12 eV. A shell may have gaps between its marks, so its centre is a mean and needn't be a level. Weight in a distant band can pull a mark far out, and the centre too.", "Densities of states are of both spins, and are converged to about 5%, except beside narrow peaks and in dips. Those at the Fermi level are averaged over about 0.1 eV, so beside a steep edge they take in its tail.", "The rest of the states lies in shells that aren't named, such as most elements' outer s, or in no orbital, as between the atoms. Most metals' empty p shells aren't projected on, so their neighbours' counts and shares take in part of that weight.", "These states are calculated without spin–orbit coupling, which would split Pt 5d.", "The remaining notes are on the crystal's structure and ground state.", "r²SCAN can give a metal moments that are too large, or that the real one lacks, and can choose the wrong order."], "values": {"filled_shells": {"Ni 3d": {"electrons_per_atom": 8.8, "centre_eV": -2.24, "lower_mark_eV": -4.3, "upper_mark_eV": -0.7}, "Pt 5d": {"electrons_per_atom": 9.0, "centre_eV": -3.98, "lower_mark_eV": -6.1, "upper_mark_eV": -1.1}}, "states_at_the_fermi_level_per_eV_per_atom": 1.22, "mean_states_per_eV_per_atom_in_ranges_from_the_fermi_level": {"−1.5 to 0 eV": 1.67, "−0.3 to 0 eV": 1.06, "0 to 0.3 eV": 1.33, "0 to 1.5 eV": 0.66}, "shares_at_the_fermi_level_percent": {"Ni 3d": 82, "Pt 5d": 11, "the rest": 8}, "states_at_the_fermi_level_per_eV_per_atom_of_its_element": {"Ni 3d": 1.33, "Pt 5d": 0.51}}, "structure": {"cell": {"a": 2.622, "b": 3.531, "c": 5.146}, "sites": [["Ni", "1a", 0, 0, 0], ["Ni", "2t", 0.5, 0.5, 0.2346], ["Pt", "1c", 0, 0, 0.5]], "relaxed_in": "r²SCAN", "starting_structure": "a calculated one from the Alexandria database"}, "ground_state": {"method": "r²SCAN", "program": "our DFT code", "energy_above_hull_meV_per_atom": 34, "magnetic_order": "ferromagnetic"}, "notes_on_the_results": {"notes": ["Within 1.5 eV of the Fermi level the density of states, per eV and atom and averaged over about 0.1 eV, is highest (2.66) at −1.30 eV. Within 1.5 eV of the Fermi level it is lowest (0.26) at the upper end of that range.", "The remaining notes are on the crystal's structure and ground state.", "The crystal lies 34 meV per atom above another structure of this formula, one from the Materials Project in space group Pm-3m."]}, "run_times": {"this_property": ["Our DFT code, r²SCAN single point with density of states (4 atoms, 910 k-points, 6,175-point k-mesh for the density of states, spin-polarised): 24 s on 16 vCPUs (AMD EPYC)."]}}